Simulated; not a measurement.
{"formula": "Na4Dy3ScTe8", "space_group": "R-3m", "property": "relaxed structure and formation energy", "method": {"name": "r²SCAN+rVV10", "program": "our DFT code"}, "notes": ["A learned potential took the relaxation's first steps, and DFT finished it. No distortion of lower symmetry was looked for, except any that an order of spins or orbitals brings, so the crystal may be unstable against one.", "The values with spin–orbit coupling rest on a further run, with no atom moved. All the others leave it out. In our tests on six compounds, our DFT code and VASP differed by 0.01 eV per atom on average in the coupling's effect on the formation energy.", "The hull is built from a list of measured and predicted phases of these elements, in the same method. Most of those were relaxed by a learned potential and then loosely by DFT, which in a few left the potential's cell as it was.", "A label such as Na1 counts that element's sites, in the structure's order.", "The formation energy is relative to bcc Na, hcp Dy (taken without spin, though weak 5d moments would lower that metal by about 20 meV per atom in r²SCAN with 4f frozen), hcp Sc (ferromagnetic in r²SCAN+rVV10, unlike the real metal; the moments lower that metal by about 40 meV per Sc atom) and trigonal Te.", "Our list of phases has no other structure of this formula, so none was compared.", "Dy is calculated as trivalent, with its 4f electrons held in the core, so their moment and levels are left out. Its PAW file is pslibrary's, regenerated with an added f projector that was set by agreement with VASP.", "Holding 4f in the core leaves false steps in formation energy from one lanthanide to the next. The energy above the hull mostly cancels these steps. A frozen 4f shell overstates the lanthanides' contraction. In our r²SCAN tests against measured cells, insulators' volumes were typically 2% too large with Pr or Nd and 1 to 2% too small with Dy to Tm, against 0.5% too large with Y, La or Lu.", "The gap in r²SCAN+rVV10 is typically 20 to 30% too narrow, by our tests.", "With spin–orbit coupling a gap in r²SCAN+rVV10 is usually too narrow, so it needn't be nearer the real one than the gap without.", "Its values with spin–orbit coupling are our DFT code's without it, plus the changes that VASP finds in r²SCAN, since our DFT code can't add it with our PAW files that hold 4f electrons in the core."], "caution": "Some of these results are doubtful; see the notes after them.", "values": {"formation_energy_eV_per_atom": -1.523, "energy_above_hull_meV_per_atom": 5, "band_gap_eV": 1.26, "density_g_per_cm3": 5.63, "volume_Å3_per_atom": 30.32, "magnetic_order_without_4f_moments": "none", "formation_energy_with_spin_orbit_eV_per_atom": -1.51, "band_gap_with_spin_orbit_eV": 0.95, "dimensions_of_bonding": 3, "is_polar": false, "nearest_neighbours_Å": {"Sc–Te": 2.98, "Dy–Te": 3.06, "Na–Te": 3.18}, "neighbours": {"Na1": "6 Te at 3.26 Å [NaTe₆ octahedron, angles 86 to 94°]", "Na2": "6 Te at 3.18 Å [NaTe₆ octahedron, angles 83 to 97°]", "Dy": "6 Te (2 at 3.06 and 4 at 3.07 Å) [DyTe₆ octahedron, angles 86 to 94°]", "Sc": "6 Te at 2.98 Å [ScTe₆ octahedron]", "Te1": "3 Dy at 3.06 Å and 3 Na at 3.18 Å", "Te2": "1 Sc at 2.98 Å, 2 Dy at 3.07 Å and 3 Na (2 at 3.18 and 1 at 3.26 Å)"}, "lowest_mixture_of_other_formulas": [{"formula": "NaDyTe2", "space_group": "R-3m", "share_of_atoms": 0.75, "formation_energy_eV_per_atom": -1.569, "structure_is_by_analogy": true}, {"formula": "NaScTe2", "space_group": "R-3m", "share_of_atoms": 0.25, "formation_energy_eV_per_atom": -1.409, "structure_is_by_analogy": true}], "energy_above_that_mixture_meV_per_atom": 5}, "structure": {"cell": {"a": 8.688, "c": 22.261}, "sites": [["Na", "3a", 0, 0, 0], ["Na", "9e", 0.5, 0, 0], ["Dy", "9d", 0.5, 0, 0.5], ["Sc", "3b", 0, 0, 0.5], ["Te", "6c", 0, 0, 0.2456], ["Te", "18h", 0.1619, 0.8381, 0.5769]], "relaxed_in": "r²SCAN+rVV10", "before_relaxation": {"source": "a calculated one from the Alexandria database", "space_group": "R-3m", "cell": {"a": 8.766, "c": 22.669}, "sites": [["Na", "3a", 0, 0, 0], ["Na", "9e", 0.5, 0, 0], ["Dy", "9d", 0.5, 0, 0.5], ["Sc", "3b", 0, 0, 0.5], ["Te", "6c", 0, 0, 0.2445], ["Te", "18h", 0.1617, 0.8383, 0.5758]]}}, "notes_on_the_results": {"notes": ["Through its 6 Te, Na1 shares edges with 6 Na and 6 Dy, and corners with 6 Sc. Through its 6 Te, Na2 shares edges with 6 Na, 4 Dy and 2 Sc, and corners with 6 Dy. Through its 6 Te, Dy shares edges with 6 Na, 4 Dy and 2 Sc, and corners with 6 Na. Through its 6 Te, Sc shares edges with 6 Na and 6 Dy, and corners with 6 Na.", "No moments survive from a start with parallel spins.", "Whether the band gap is direct is left open, since the calculated cell is nearly 4 copies of a smaller one, whose bands it folds together.", "In VASP's r²SCAN, the gap with spin–orbit coupling is 0.97 eV, against 1.28 eV without it. Its band edges weren't searched for again with spin–orbit coupling, so its gap with that may be too wide."], "on_the_method": {"known_error": "On compounds with a large volume per atom in our tests, it missed measured formation enthalpies by 0.06 eV per atom and volumes by 1.7% on average. Its competing phases and elements may have used any of our builds. Put on one zero, their energies agreed within 0.13 meV per atom in nine of ten, but about one magnetic run in fifty ended in another state."}}, "run_times": {"relaxation_and_ground_state": ["The learned potential PET-OMat, first guess at the structure, which DFT may not use (16 atoms): 7 s on 4 vCPUs (AMD EPYC).", "Our DFT code, r²SCAN+rVV10 single point (16 atoms, 25 k-points, spin-polarised): 15 s on 4 vCPUs (AMD EPYC).", "Our DFT code, r²SCAN+rVV10 single point (16 atoms, 108 k-points): 6 s on 16 vCPUs (AMD EPYC).", "Our DFT code, r²SCAN+rVV10 relaxation (16 atoms, 25 k-points, 5 steps): 6 s on 16 vCPUs (AMD EPYC).", "Our DFT code, r²SCAN+rVV10 single point with band energies (16 atoms, 25 k-points, bands at 35 k-points): 6 s on 16 vCPUs (AMD EPYC).", "Our DFT code, r²SCAN+rVV10 single point with band energies (16 atoms, 25 k-points, bands at 3 k-points): 7 s on 4 vCPUs (AMD EPYC)."]}}